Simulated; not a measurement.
{"formula": "CaCO3", "space_group": "P321", "property": "Seebeck coefficient against doping and temperature", "of": {"carriers": "electrons"}, "method": {"name": "Boltzmann equation at a constant relaxation time, on r²SCAN's bands with spin–orbit coupling", "program": "The DFT code and BoltzTraP2 26.3.1", "known_error": "In our only tests with gaps over 1 eV in r²SCAN, on three oxides and TiCoSb, whose gaps reach 2.2 eV, it fell short of all 14 measured coefficients, typically by a third. Our checks add no k-points between the lines that a note describes, so a value can occasionally be off by several times what they show, above all where many bands cross near an edge, as in a supercell."}, "notes": ["Each mass is that of one parabolic band with as many electrons and the same conductivity or Seebeck coefficient.", "The values without an axis are for grains of all orientations side by side.", "While one sign of carrier conducts, the coefficient depends on how the relaxation time changes with energy, and not on its length. The second set of values has scattering in proportion to the density of states, which in doped crystals missed measurements by more, nearly always falling short, and sometimes had the wrong sign.", "Doping only moves the Fermi level in the static crystal's bands, which is crude at 10²¹ per cm³. Phonon drag and polarons are left out, and whether the crystal can be so doped or so heated isn't calculated.", "The remaining notes are on the crystal's structure and ground state.", "The gap in r²SCAN is typically 20 to 30% too narrow, by our tests."], "structure": {"cell": {"a": 4.978, "c": 8.618}, "sites": [["Ca", "1a", 0, 0, 0], ["Ca", "2d", "1/3", "2/3", 0.3347], ["C", "1b", 0, 0, 0.5], ["C", "2d", "1/3", "2/3", 0.8296], ["O", "3f", 0.7417, 0, 0.5], ["O", "6g", 0.077, 0.4063, 0.8297]], "relaxed_in": "r²SCAN", "starting_structure": "a calculated one from the Materials Project"}, "values": {"net_doping_per_cm3": [1e+18, 1e+19, 1e+20, 1e+21], "seebeck_coefficient_microvolt_per_K": {"300 K": [-582, -385, -200, -90], "600 K": [-709, -511, -318, -155], "900 K": [-777, -579, -382, -197]}, "seebeck_coefficient_with_scattering_by_density_of_states_microvolt_per_K": {"300 K": [-519, -322, -136, -3], "600 K": [-616, -418, -223, -55], "900 K": [-685, -487, -291, -110]}, "seebeck_coefficient_by_axis_microvolt_per_K": {"a": {"300 K": [-574, -377, -191, -88], "600 K": [-707, -509, -317, -162], "900 K": [-783, -585, -389, -207]}, "c": {"300 K": [-596, -399, -214, -92], "600 K": [-712, -514, -320, -146], "900 K": [-768, -570, -372, -183]}}, "conductivity_over_relaxation_time_1e18_per_ohm_m_s": {"300 K": [0.013, 0.13, 1.3, 9.7], "600 K": [0.0098, 0.098, 0.95, 7.8], "900 K": [0.0071, 0.07, 0.69, 6.0]}, "conductivity_over_relaxation_time_by_axis_1e18_per_ohm_m_s": {"a": {"300 K": [0.012, 0.12, 1.2, 7.9], "600 K": [0.0087, 0.087, 0.84, 6.7], "900 K": [0.0063, 0.063, 0.62, 5.4]}, "c": {"300 K": [0.015, 0.15, 1.5, 13], "600 K": [0.012, 0.12, 1.2, 10], "900 K": [0.0086, 0.086, 0.84, 7.3]}}, "fermi_level_above_the_conduction_band_bottom_eV": {"300 K": [-0.11, -0.05, 0.02, 0.14], "600 K": [-0.29, -0.17, -0.05, 0.1], "900 K": [-0.51, -0.33, -0.15, 0.04]}, "conductivity_mass_in_electron_masses": {"300 K": [2.1, 2.1, 2.2, 2.9], "600 K": [2.9, 2.9, 3.0, 3.6], "900 K": [4.0, 4.0, 4.1, 4.7]}, "seebeck_mass_in_electron_masses": {"300 K": [2.0, 2.0, 2.1, 3.2], "600 K": [2.7, 2.7, 2.7, 3.2], "900 K": [3.0, 3.0, 3.0, 3.1]}, "highest_power_factor_over_relaxation_time_1e10_W_per_m_K2_s": {"300 K": 7.8, "600 K": 19, "900 K": 24}, "doping_at_that_power_factor_per_cm3": {"300 K": 1e+21, "600 K": 1e+21, "900 K": 1e+21}, "seebeck_coefficient_at_that_power_factor_microvolt_per_K": {"300 K": -90, "600 K": -155, "900 K": -197}, "with_a_coefficient_of_at_least_100_microvolt_per_K": {"highest_power_factor_over_relaxation_time_1e10_W_per_m_K2_s": {"300 K": 7.0}, "doping_at_that_power_factor_per_cm3": {"300 K": 7e+20}, "seebeck_coefficient_at_that_power_factor_microvolt_per_K": {"300 K": -101}}, "gap_of_these_bands_eV": 5.73}, "ground_state": {"method": "r²SCAN", "program": "dft", "energy_above_hull_meV_per_atom": 8, "magnetic_order": "none"}, "notes_on_the_results": {"notes": ["The bands have a gap of 5.73 eV, against a gap of 5.73 eV without spin–orbit coupling.", "Within 0.3 eV of their bottom, the conduction bands have minima at A (one valley) and at A (one valley, 0.13 eV higher). Valleys with a barrier of under 15 meV between them count as one. Where two bands cross, the interpolation can make the crossing look like a valley.", "The sums count the calculated bands' states within 1.2 eV of the band edges, with BoltzTraP2's limit on the Fermi function's argument (fd._FD_XMAX) set to 60. For the second set, our script finds the mean squared velocity at each energy in bins of 0.005 meV, on up to eight randomly shifted k-meshes.", "BoltzTraP2 interpolated the bands from 794 k-points that symmetry leaves distinct, and misses further points near the edges by about 1 meV. The crystal's lattice planes lie up to 8.6 Å apart, so each k-point near a band edge was put on a line of 12 across the zone, at right angles to those planes. As a check, the sums were repeated with lines of half as many, and with a Fourier series that is smoother from one line to the next, each time with other random shifts. That changes the given tables of Seebeck coefficients and conductivities by 1% or less, with a coefficient's size taken as at least 86 μV/K and at most 500.", "The highest power factor is sought among the dopings of 10¹⁷ to 10²¹ per cm³ that give the coefficient the carriers' own sign, and leave the Fermi level within 0.5 eV of the gap. At 300, 600 and 900 K it is still rising at one of those limits. At 300 K its coefficient is under 100 μV/K in size, so the carriers' own conduction of heat would leave a poor thermoelectric.", "The remaining notes are on the crystal's structure and ground state.", "The crystal's relaxation began in space group C2 with 15 atoms in the primitive cell, and ended within 0.03 Å of the higher symmetry of space group P321.", "The crystal lies 8 meV per atom above another structure of this formula, a measured one (COD 9000965) in space group R-3c."]}, "run_times": {"this_property": ["r²SCAN+SOC single point with band energies, 2 runs (15 atoms, 48 k-points): 24 s (bands at 62 k-points) and 88 s (bands at 259 k-points) on 16 vCPUs (AMD EPYC).", "r²SCAN+SOC single point with band energies, 3 runs (15 atoms, 48 k-points, bands at 173 k-points): 1.8 to 2.2 min each on 16 vCPUs (Intel Xeon), summing to 6.0 min.", "BoltzTraP2, band interpolation and Boltzmann transport, 3 runs (15 atoms, 20 bands): from 27 s to 31 s (both of those: 794 irreducible k-points) on 4 vCPUs (AMD EPYC), summing to 87 s.", "BoltzTraP2, band interpolation and search for valleys (15 atoms, 20 bands, 281 irreducible k-points): 4 s on 4 vCPUs (AMD EPYC).", "Together these used 2.2 vCPU-hours."]}}